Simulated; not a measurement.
{"formula": "NdGaO3", "space_group": "Pnma", "property": "the electronic and static permittivities, Born charges and optical vibrations at Γ", "method": {"name": "a repeat of the dielectric response, starting from the crystal as relaxed in r²SCAN", "program": "VASP 6.6.1", "run_in": "r²SCAN", "the_first_calculation_was_run_in": "r²SCAN", "as_run": ["VASP calculated the response to a field from finite fields, and the vibrations at Γ from displacements in r²SCAN, for the crystal as our DFT code relaxed it."], "by_quantity": ["birefringence: r²SCAN, of the electrons alone, at long wavelengths; in size", "refractive index: r²SCAN, of the electrons alone, at long wavelengths"], "the_first_calculation_in_general": "Perturbation theory gives the electronic permittivity and, except in most magnets, the Born charges. Where it can't take the ground state's functional, another stands in. Harmonic vibrations give the ions' part. Against measurements, r²SCAN's electronic permittivity was typically 5% off (HSE06's 2%), at worst 31% high or 66% low, and the top frequency 3%. Across 120 crystals, r²SCAN's static permittivity was typically 4% off below 20, and 21% above. Our DFT code gives the electrons' response and force constants. A repeat uses VASP. Our own scripts take slopes where runs give only forces or Berry phases, impose symmetry and sum rules, find the modes, and apply Gonze and Lee's formulas.", "caveats": ["VASP's response to a field is on a fixed k-mesh, and unlike our DFT code's has no test of its own error.", "Our PAW files hold the 4f electrons of Nd in the core, as those of a trivalent ion, so its 4f moments and levels are left out unless a method treats that shell by name."]}, "notes": ["VASP calculated the response to a field from finite fields, and the vibrations at Γ from displacements in r²SCAN, for the crystal as our DFT code relaxed it.", "VASP's response to a field is on a fixed k-mesh, and unlike our DFT code's has no test of its own error. We set its finite fields up to 2.5 times as strong as those from which VASP warns of tunnelling.", "The f projector that our DFT code uses for Nd was set by agreement with VASP, so the two codes aren't wholly independent here."], "structure": {"cell": {"a": 5.516, "b": 7.721, "c": 5.433}, "sites": [["Nd", "4c", 0.0445, 0.25, 0.4893], ["Ga", "4a", 0, 0, 0], ["O", "4c", 0.4823, 0.25, 0.5802], ["O", "8d", 0.2117, 0.543, 0.7126]], "relaxed_in": "r²SCAN", "starting_structure": "a measured one from the Crystallography Open Database"}, "values": {"electronic_permittivity": 4.45, "static_permittivity": 20.4, "refractive_index": 2.109, "birefringence": 0.038, "lowest_optical_vibration_at_Γ_in_cm⁻¹": 94, "highest_vibration_at_Γ_without_the_longitudinal_shift_in_cm⁻¹": 700, "highest_vibration_at_Γ_with_the_longitudinal_shift_in_cm⁻¹": 700}, "notes_on_the_results": {"notes": ["Electronic permittivity ε∞, with the ions held: 4.45 along a, 4.37 along b and 4.53 along c, with a mean of 4.45. Well below the gap and above the vibrations, the mean gives a refractive index of 2.109, and the birefringence is 0.038.", "Born charges in e, as means over directions: Nd +4.07, Ga +3.33, O1 −2.47 (principal values −2.67, −2.65 and −2.08), O2 −2.46 (principal values −2.74, −2.40 and −2.25).", "Static permittivity, with the ions free and the cell held: 20.7 along a, 19.7 along b and 20.8 along c, with a mean of 20.4. Of the 15.9 that the ions add to the mean, 1.84 comes from the vibration at 272 cm⁻¹ (kinetic energy 59% Ga and 41% O), 1.73 from that at 281 cm⁻¹ (63% O and 33% Ga) and 1.69 from that at 284 cm⁻¹ (69% O and 27% Ga). The lowest vibration that adds 0.1 or more is at 120 cm⁻¹ (77% Nd and 20% Ga), and adds 0.19. The polar vibrations' mean frequency, weighted by what each adds and taken over inverse squares, is 236 cm⁻¹.", "Optical vibrations at Γ, without the longitudinal shift, run from 94 to 700 cm⁻¹, and number 57. The lowest one's kinetic energy is 89% Nd, and the highest one's 100% O. With the field that a long polar wave brings, the polar vibrations reach 654 cm⁻¹ at most, so the highest frequency is still the 700 of one that isn't polar."]}, "run_times": {"this_calculation": ["VASP, r²SCAN finite-field permittivity and Born charges with their ground state (20 atoms, 48 k-points): 54 min on 16 vCPUs (AMD EPYC).", "VASP, r²SCAN forces in one displaced cell for Γ phonons, 20 runs (20 atoms, 36 k-points): 1.7 to 8.7 min each on 16 vCPUs, summing to 76 min.", "Together these used 35 vCPU-hours."]}}